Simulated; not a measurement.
{"material": "amorphous SiO₂/largely crystalline HfO₂ with an oxide layer of 75% Al and 25% Ba", "family": "dipole layers between amorphous silica and largely crystalline hafnia", "design": {"dopant": "Ba", "codopant": "Al", "share": 75}, "added_cations_1e14_per_cm2": {"Al": 5.44, "Ba": 1.81}, "method": "Learned potentials made this structure. NEP89 quenched the two films, and PET-MAD relaxed them, and then, with every mass set to 25 u, melted the middle of the stack at 5000 K, held it at 3200 K for 4.5 ps, cooled it to 1400 K in 9 ps and then to 100 K, and relaxed it. r²SCAN at 500 eV (PAW, Γ point, dipole correction) then relaxed it for up to 12 steps, towards 0.12 eV/Å. Atoms tagged 0 stayed where the potentials put them, and those tagged 2 moved as one body. The undoped stacks' and crystalline oxides' values were calculated beforehand in the DFT code, with the same PAW files. A threshold shift is the vacuum step of a blank, which is the same stack with a layer of HfO₂, less this stack's.", "check_against_measurements": "This method missed its check: for six elements, differences between mean shifts were 0.32 V off, where 0.25 was allowed and predicting no change gives 0.44. That supports a large change's direction, and not its size. The other quantities are unchecked. Measured with Al alone, in other stacks: +40 mV for each 10¹⁴/cm² (Suarez-Segovia et al., IEEE Electron Device Letters), and +0.12 V for 0.56 nm of its oxide (Zheng et al., IEEE Transactions on Electron Devices, 2022). No measured shift was compared for Ba.", "limits": "There is no silicon channel, gate metal or fixed charge, and the layer was put at the interface by hand. The potentials have no explicit long-range electrostatics. PET-MAD's energies favour large dipoles more than r²SCAN's do, so it probably exaggerates differences between layers. The slab's free faces can set its gap. The melt's height is fixed by an assumed volume for each oxide, which the added thickness mostly repeats.", "note": "This is one small glass. Its step scatters from glass to glass by 0.6 to 1.2 V, depending on the layer, so only the mean of many is a prediction. A state's shares are as the DFT code divides it among the atoms, and another division would give other shares.", "zero_of_the_shifts": "The blank only adds HfO₂ to HfO₂, which should shift nothing, yet its vacuum step lies 0.26 ± 0.05 V from that of the stack with no layer, for an unknown cause. So the zero of these shifts is unsure by about that much, and those from the blank were mostly more negative than the measured ones.", "threshold_shift_of_all_cells_V": {"mean": -0.43, "standard_error": 0.08, "cells": 127, "mean_from_the_stack_with_no_layer": -0.165}, "r2SCAN": {"vacuum_step_hafnia_less_silica_eV": -1.921, "slab_gap_eV": 3.585, "highest_filled_state_shares": {"O": 0.94, "Si": 0.01, "Hf": 0.0, "Al": 0.05, "Ba": 0.0}, "lowest_empty_state_shares": {"O": 0.39, "Si": 0.0, "Hf": 0.6, "Al": 0.0, "Ba": 0.0}, "threshold_shift_V": 0.063, "largest_force_left_eV_per_angstrom": 0.115, "dopants": {"Al": {"effective_coordination_number": 3.89, "oxygen_bond_angstrom": 1.767, "share_of_its_oxygens_on_Si": 0.56, "share_of_its_oxygens_on_Hf": 0.28}, "Ba": {"effective_coordination_number": 6.07, "oxygen_bond_angstrom": 2.791, "share_of_its_oxygens_on_Si": 0.64, "share_of_its_oxygens_on_Hf": 0.29}}, "Si_O_Si_bridges": 41, "oxygens_on_one_Si": 14, "O_O_bonds": 0}, "structure_from_the_learned_potentials": {"cell_angstrom": [10.5, 10.5, 29.0], "elements": "O O Si O Si O O O O O Si Si O O O O O O O Si O O Si O O O O O Si O O O O Si O Si O Si O O Si O O O Si O O O Si O Si Si Si Si Si O O O O O O O O O Si Si Si Si O Si O Si Hf O O O Hf Hf O O O O O O Hf Hf O O O O O O O O O O O O O O O Hf Hf O O Hf Hf O O Hf Hf O O O Hf O O Hf Hf Hf O Hf O O O O O Hf O O Hf Hf O Hf O O O O Hf Hf O O Hf Hf O Al O O Ba O O Al O O O Ba Al O O Al O Al Al", "tags": "0001001101111000001110110011010100000101011001001011111111001111100000001122122121212221211112212222221121111222212211221121211222112111121211121111111111111111111", "positions_angstrom": [[3.497, 2.172, 6.414], [4.709, 10.22, 8.741], [0.591, 2.062, 8.776], [7.397, 2.526, 9.573], [2.102, 1.363, 6.424], [1.678, 7.81, 5.317], [0.832, 1.989, 10.374], [4.722, 2.399, 12.989], [9.574, 1.588, 8.433], [8.852, 0.274, 10.481], [6.042, 3.398, 9.387], [10.071, 5.276, 11.739], [5.484, 3.817, 10.836], [1.025, 2.388, 5.759], [9.637, 4.157, 6.507], [4.038, 8.484, 5.969], [7.383, 0.137, 8.384], [5.687, 0.768, 6.574], [4.745, 8.479, 10.653], [4.319, 3.56, 11.961], [9.643, 6.504, 10.784], [10.448, 8.305, 9.05], [4.981, 10.039, 10.387], [9.694, 3.664, 14.944], [1.365, 6.654, 7.697], [8.922, 6.267, 8.128], [7.992, 8.24, 9.753], [2.294, 7.858, 9.973], [2.509, 8.99, 6.075], [6.512, 10.22, 10.825], [2.26, 10.498, 5.549], [4.2, 0.394, 11.495], [4.19, 7.248, 8.345], [8.236, 1.189, 9.252], [9.948, 6.637, 5.782], [6.011, 10.142, 7.716], [7.526, 5.428, 6.088], [3.842, 7.389, 9.932], [5.747, 3.474, 6.489], [2.931, 2.366, 17.485], [4.978, 2.168, 7.029], [10.336, 8.283, 13.717], [3.022, 3.182, 11.069], [4.911, 2.234, 8.672], [9.001, 5.64, 6.636], [5.236, 7.012, 13.295], [5.216, 6.1, 6.449], [1.629, 1.094, 7.973], [1.445, 3.16, 11.323], [0.963, 3.523, 8.136], [3.922, 6.352, 12.647], [9.238, 7.264, 9.394], [2.726, 3.861, 16.73], [4.445, 0.812, 13.105], [8.697, 8.509, 13.795], [3.918, 6.192, 10.993], [2.64, 7.164, 13.291], [1.084, 2.879, 12.881], [6.573, 4.87, 8.542], [2.074, 9.091, 7.627], [8.297, 8.819, 12.242], [5.749, 0.239, 13.974], [0.741, 4.544, 10.886], [3.122, 0.299, 13.852], [7.935, 9.462, 10.841], [6.244, 4.941, 6.935], [4.938, 7.596, 6.977], [1.471, 7.997, 8.622], [6.199, 8.6, 7.249], [1.042, 6.544, 6.098], [1.518, 5.007, 5.814], [0.704, 3.779, 6.534], [9.865, 9.051, 19.517], [4.317, 2.671, 19.786], [6.308, 6.494, 21.868], [9.808, 3.971, 21.678], [6.098, 3.975, 19.59], [8.058, 5.378, 22.16], [8.054, 9.257, 23.614], [8.111, 7.842, 19.99], [6.308, 3.969, 21.676], [9.199, 2.678, 18.073], [2.808, 6.493, 21.87], [9.813, 0.037, 18.124], [4.557, 5.379, 22.16], [1.056, 0.131, 22.146], [8.061, 6.818, 23.68], [6.446, 2.299, 18.575], [9.807, 1.25, 21.86], [2.881, 10.368, 18.029], [1.058, 7.859, 19.446], [0.48, 1.586, 16.302], [4.461, 5.206, 19.966], [4.555, 9.258, 23.618], [4.558, 6.818, 23.683], [1.644, 4.608, 17.732], [6.305, 9.222, 21.665], [4.556, 4.004, 23.629], [9.808, 6.496, 21.858], [4.556, 1.563, 23.675], [9.808, 9.224, 21.663], [6.308, 7.968, 23.251], [4.856, 6.488, 17.792], [4.589, 10.422, 20.022], [2.808, 9.219, 21.664], [8.114, 6.523, 18.499], [10.0, 3.976, 19.492], [1.106, 5.14, 20.091], [4.038, 4.574, 17.391], [1.056, 5.379, 22.159], [9.808, 7.966, 23.245], [1.058, 4.005, 23.631], [1.057, 1.562, 23.677], [8.53, 9.937, 14.537], [2.808, 7.968, 23.251], [2.807, 1.245, 21.859], [8.855, 4.397, 12.21], [4.572, 1.183, 18.488], [9.808, 2.712, 23.258], [6.307, 2.711, 23.257], [1.111, 2.594, 19.47], [1.141, 1.064, 18.137], [8.056, 4.004, 23.633], [7.974, 10.446, 19.934], [2.806, 3.969, 21.675], [4.63, 7.898, 19.572], [2.924, 7.378, 17.806], [4.556, 0.129, 22.144], [1.053, 6.817, 23.68], [6.307, 1.246, 21.862], [7.918, 0.972, 18.09], [2.76, 3.986, 19.505], [8.057, 1.562, 23.679], [2.825, 8.85, 19.468], [1.096, 10.336, 19.967], [7.975, 1.467, 16.108], [9.622, 7.807, 17.855], [1.056, 9.257, 23.617], [0.901, 6.643, 17.652], [8.057, 0.132, 22.145], [6.579, 7.75, 17.951], [6.508, 5.238, 18.126], [6.325, 9.002, 19.53], [2.807, 2.711, 23.254], [0.399, 5.551, 13.233], [8.184, 3.732, 13.686], [6.934, 4.686, 14.36], [9.751, 5.345, 18.063], [0.481, 0.463, 13.645], [2.182, 3.933, 15.247], [1.106, 6.839, 15.74], [1.015, 7.035, 14.012], [5.309, 6.676, 15.914], [7.818, 7.356, 14.439], [8.065, 2.023, 13.474], [4.06, 8.762, 15.107], [9.477, 2.494, 16.247], [6.126, 10.392, 17.91], [3.921, 4.762, 12.972], [6.393, 6.307, 14.498], [8.09, 4.874, 20.025], [0.782, 4.017, 14.202], [7.41, 0.786, 14.442]]}, "structure_after_r2SCAN": {"cell_angstrom": [10.5, 10.5, 29.0], "elements": "O O Si O Si O O O O O Si Si O O O O O O O Si O O Si O O O O O Si O O O O Si O Si O Si O O Si O O O Si O O O Si O Si Si Si Si Si O O O O O O O O O Si Si Si Si O Si O Si Hf O O O Hf Hf O O O O O O Hf Hf O O O O O O O O O O O O O O O Hf Hf O O Hf Hf O O Hf Hf O O O Hf O O Hf Hf Hf O Hf O O O O O Hf O O Hf Hf O Hf O O O O Hf Hf O O Hf Hf O Al O O Ba O O Al O O O Ba Al O O Al O Al Al", "tags": "0001001101111000001110110011010100000101011001001011111111001111100000001122122121212221211112212222221121111222212211221121211222112111121211121111111111111111111", "positions_angstrom": [[3.497, 2.172, 6.414], [4.709, 10.22, 8.741], [0.591, 2.062, 8.776], [7.398, 2.522, 9.565], [2.102, 1.363, 6.424], [1.678, 7.81, 5.317], [0.857, 1.936, 10.359], [4.629, 2.387, 12.973], [9.574, 1.588, 8.433], [8.83, 0.251, 10.484], [6.044, 3.394, 9.378], [10.05, 5.226, 11.572], [5.51, 3.796, 10.842], [1.025, 2.388, 5.759], [9.637, 4.157, 6.507], [4.038, 8.484, 5.969], [7.383, 0.137, 8.384], [5.687, 0.768, 6.574], [4.698, 8.483, 10.668], [4.313, 3.563, 11.931], [9.609, 6.52, 10.736], [10.448, 8.305, 9.05], [4.944, 10.036, 10.37], [9.572, 3.626, 14.708], [1.365, 6.654, 7.697], [8.922, 6.267, 8.128], [7.958, 8.254, 9.67], [2.282, 7.893, 9.978], [2.509, 8.99, 6.075], [6.471, 10.214, 10.82], [2.26, 10.498, 5.549], [4.122, 0.434, 11.403], [4.19, 7.248, 8.345], [8.236, 1.189, 9.252], [9.948, 6.637, 5.782], [6.011, 10.142, 7.716], [7.526, 5.428, 6.088], [3.82, 7.401, 9.909], [5.747, 3.474, 6.489], [2.848, 2.196, 17.119], [4.978, 2.168, 7.029], [10.286, 8.245, 13.599], [3.033, 3.215, 11.0], [4.911, 2.234, 8.672], [9.001, 5.64, 6.636], [5.244, 7.033, 13.09], [5.216, 6.1, 6.449], [1.629, 1.094, 7.973], [1.456, 3.182, 11.219], [0.963, 3.523, 8.136], [3.91, 6.349, 12.528], [9.218, 7.286, 9.356], [2.681, 3.71, 16.405], [4.329, 0.802, 13.018], [8.645, 8.426, 13.708], [3.889, 6.144, 10.886], [2.616, 7.154, 13.146], [1.019, 2.877, 12.736], [6.573, 4.87, 8.542], [2.074, 9.091, 7.627], [8.237, 8.736, 12.156], [5.646, 0.2, 13.837], [0.745, 4.54, 10.716], [3.003, 0.269, 13.739], [7.882, 9.439, 10.787], [6.244, 4.941, 6.935], [4.938, 7.596, 6.977], [1.471, 7.997, 8.622], [6.199, 8.6, 7.249], [1.042, 6.544, 6.098], [1.518, 5.007, 5.814], [0.704, 3.779, 6.534], [9.772, 8.898, 19.144], [4.224, 2.496, 19.416], [6.215, 6.33, 21.493], [9.715, 3.807, 21.304], [6.008, 3.807, 19.217], [7.964, 5.214, 21.786], [7.96, 9.094, 23.239], [8.021, 7.68, 19.626], [6.214, 3.805, 21.302], [9.087, 2.512, 17.779], [2.714, 6.329, 21.495], [9.721, -0.126, 17.738], [4.464, 5.215, 21.785], [0.963, -0.033, 21.771], [7.967, 6.655, 23.306], [6.359, 2.102, 18.267], [9.713, 1.086, 21.485], [2.793, 10.192, 17.63], [0.968, 7.712, 19.138], [0.364, 1.502, 15.957], [4.38, 5.044, 19.608], [4.462, 9.094, 23.243], [4.464, 6.654, 23.308], [1.588, 4.442, 17.403], [6.211, 9.058, 21.29], [4.462, 3.841, 23.254], [9.714, 6.332, 21.484], [4.462, 1.399, 23.3], [9.714, 9.06, 21.288], [6.215, 7.804, 22.876], [4.764, 6.316, 17.493], [4.487, 10.26, 19.64], [2.714, 9.055, 21.289], [8.031, 6.359, 18.134], [9.912, 3.809, 19.147], [1.017, 4.987, 19.718], [3.989, 4.379, 17.104], [0.963, 5.215, 21.784], [9.714, 7.802, 22.87], [0.965, 3.841, 23.256], [0.963, 1.398, 23.302], [8.426, 9.862, 14.413], [2.714, 7.804, 22.876], [2.713, 1.081, 21.484], [8.859, 4.28, 11.965], [4.487, 1.021, 18.108], [9.714, 2.548, 22.883], [6.214, 2.547, 22.882], [1.022, 2.43, 19.096], [1.055, 0.912, 17.75], [7.962, 3.84, 23.258], [7.887, 10.284, 19.568], [2.712, 3.805, 21.3], [4.554, 7.74, 19.244], [2.843, 7.224, 17.514], [4.462, -0.035, 21.77], [0.959, 6.653, 23.306], [6.213, 1.082, 21.487], [7.821, 0.799, 17.723], [2.678, 3.805, 19.154], [7.963, 1.398, 23.304], [2.744, 8.697, 19.104], [1.01, 10.189, 19.586], [7.839, 1.449, 15.801], [9.551, 7.638, 17.518], [0.962, 9.093, 23.242], [0.824, 6.462, 17.398], [7.964, -0.032, 21.77], [6.49, 7.584, 17.6], [6.432, 5.062, 17.764], [6.237, 8.84, 19.162], [2.714, 2.547, 22.88], [0.335, 5.519, 13.056], [8.117, 3.626, 13.404], [6.864, 4.602, 14.025], [9.669, 5.161, 17.713], [0.307, 0.414, 13.15], [2.142, 3.864, 14.94], [1.038, 6.67, 15.504], [0.978, 6.996, 13.811], [5.186, 6.511, 15.622], [7.798, 7.241, 14.342], [8.044, 1.905, 13.188], [4.014, 8.75, 14.978], [9.366, 2.406, 15.955], [6.03, 10.219, 17.52], [3.924, 4.781, 12.92], [6.343, 6.218, 14.258], [7.995, 4.728, 19.665], [0.674, 3.994, 14.031], [7.326, 0.718, 14.19]]}, "run_times": ["melt and quench of 2 cells with the learned potential PET-MAD, 64 runs (163 atoms): 2,420 to 5,878 s each on 4 vCPUs (AMD EPYC, Intel Xeon).", "r²SCAN relaxation, 127 runs (163 atoms): 106 to 1,000 s each on 16 vCPUs (AMD EPYC, Intel Xeon).", "HSE06 single point, 4 runs (163 atoms): 404 to 1,352 s each on 16 vCPUs (AMD EPYC, Intel Xeon)."]}